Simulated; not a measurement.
{"formula": "TlMnMoF6", "space_group": "P-31c", "property": "magnetic ground state among collinear orders", "method": {"name": "r²SCAN+U (U = 1.7 eV on Mn and 2.7 eV on Mo)", "program": "dft", "known_error": "On oxides and halides with a U in our tests, it told rightly whether a magnet has a net moment or is an antiferromagnet in 158 of 184, missed measured ordered moments by 0.3 μB on average, and gave an order to 10 of 11 that really have none. Its competing phases and elements may have used any of our builds. Put on one zero, their energies agreed within 0.13 meV per atom in nine of ten, but about one magnetic run in fifty ended in another state."}, "notes": ["The moments are spins alone, and a site's is that within a sphere whose radius is about 0.4 of its atom's shortest bond. That holds only a third to three quarters of a 4d or 5d ion's spin.", "The values with spin–orbit coupling rest on a further run, with no atom moved and the spins started along c. All the others leave it out.", "The gap in r²SCAN+U may be too narrow, but a U on Mo or W can also open a gap in a crystal that is really a metal."], "caution": "Some of these results are doubtful; see the notes after them.", "structure": {"cell": {"a": 5.669, "c": 11.716}, "sites": [["Tl", "2b", 0, 0, 0], ["Mn", "2c", "1/3", "2/3", 0.25], ["Mo", "2d", "2/3", "1/3", 0.25], ["F", "12i", 0.0078, 0.3735, 0.6566]], "relaxed_in": "r²SCAN+U (U = 1.7 eV on Mn and 2.7 eV on Mo)", "starting_structure": "a calculated one from the Alexandria database"}, "values": {"magnetic_order": "ferromagnetic", "kind_of_order_is_decided_in_this_method": false, "net_moment_μB_per_formula_unit": 8.0, "magnetisation_T": 0.57, "site_moments_μB": {"Mn": 4.29, "Mo": 1.77, "F": 0.05}, "with_spin_orbit": {"sizes_of_spin_moments_μB": {"Mn": 4.28, "Mo": 1.77}, "net_spin_moment_μB_per_formula_unit": 8.0}, "without_it_on_the_same_k_points": {"sizes_of_spin_moments_μB": {"Mn": 4.29, "Mo": 1.77}, "net_spin_moment_μB_per_formula_unit": 8.0}, "list_of_orders": [{"order": "parallel spins", "energy_meV_per_magnetic_atom": 0}, {"order": "spins opposed in none of the Mn–Mo pairs at 3.27 Å, half at 5.86 Å and none at 6.55 Å", "energy_meV_per_magnetic_atom": 0.0}, {"order": "spins opposed in none of the Mn–Mo pairs at 3.27 Å, all at 5.86 Å and none at 6.55 Å", "energy_meV_per_magnetic_atom": 0.1}, {"order": "spins opposed in 1/3 of the Mn–Mo pairs at 3.27 Å, all at 5.86 Å and all at 6.55 Å", "energy_meV_per_magnetic_atom": 3.9}, {"order": "Mn opposed to Mo (spins opposed in all of the Mn–Mo pairs at 3.27 Å, all at 5.86 Å and all at 6.55 Å)", "energy_meV_per_magnetic_atom": 11.5}]}, "ground_state": {"method": "r²SCAN+U", "program": "dft", "energy_above_hull_meV_per_atom": 30}, "notes_on_the_results": {"notes": ["By their coarse meshes of k-points, the list's energies can be several meV off.", "The magnetic order is undecided, since the lowest states are too close to rank with confidence. One of them has opposed spins and no net moment, and the values are for another.", "This is the lowest state found from 15 collinear starts. The list's distances and energies, per Mn or Mo atom, are from rougher runs with fewer k-points, on the structure relaxed from parallel spins. The gap depends on the order: in r²SCAN+U and on the same k-points, another state, with opposed spins and no net moment, has a gap that is 0.22 eV wider. The list leaves out further states, from +3.9 up."]}}